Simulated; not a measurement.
{"material": "amorphous SiO₂/largely crystalline HfO₂ with an oxide layer of 50% Mg and 50% Sc", "family": "dipole layers between amorphous silica and largely crystalline hafnia", "design": {"dopant": "Sc", "codopant": "Mg", "share": 50}, "added_cations_1e14_per_cm2": {"Mg": 3.63, "Sc": 3.63}, "method": "Learned potentials made this structure. NEP89 quenched the two films, and PET-MAD relaxed them, and then, with every mass set to 25 u, melted the middle of the stack at 5000 K, held it at 3200 K for 4.5 ps, cooled it to 1400 K in 9 ps and then to 100 K, and relaxed it. r²SCAN at 500 eV (PAW, Γ point, dipole correction) then relaxed it for up to 12 steps, towards 0.12 eV/Å. Atoms tagged 0 stayed where the potentials put them, and those tagged 2 moved as one body. The undoped stacks' and crystalline oxides' values were calculated beforehand in the DFT code, with the same PAW files. A threshold shift is the vacuum step of a blank, which is the same stack with a layer of HfO₂, less this stack's.", "check_against_measurements": "This method missed its check: for six elements, differences between mean shifts were 0.32 V off, where 0.25 was allowed and predicting no change gives 0.44. That supports a large change's direction, and not its size. The other quantities are unchecked. Measured with Sc alone, in other stacks: −0.05 V for a whole film of its oxide, with fixed charge taken out (Adachi et al., ECS Transactions 11(4), 157, 2007).", "limits": "There is no silicon channel, gate metal or fixed charge, and the layer was put at the interface by hand. The potentials have no explicit long-range electrostatics. PET-MAD's energies favour large dipoles more than r²SCAN's do, so it probably exaggerates differences between layers. The slab's free faces can set its gap. The melt's height is fixed by an assumed volume for each oxide, which the added thickness mostly repeats.", "note": "This is one small glass. Its step scatters from glass to glass by 0.6 to 1.2 V, depending on the layer, so only the mean of many is a prediction. A state's shares are as the DFT code divides it among the atoms, and another division would give other shares.", "zero_of_the_shifts": "The blank only adds HfO₂ to HfO₂, which should shift nothing, yet its vacuum step lies 0.26 ± 0.05 V from that of the stack with no layer, for an unknown cause. So the zero of these shifts is unsure by about that much, and those from the blank were mostly more negative than the measured ones.", "threshold_shift_of_all_cells_V": {"mean": -0.277, "standard_error": 0.072, "cells": 128, "mean_from_the_stack_with_no_layer": -0.012}, "r2SCAN": {"vacuum_step_hafnia_less_silica_eV": -1.352, "slab_gap_eV": 3.925, "highest_filled_state_shares": {"O": 0.95, "Si": 0.02, "Hf": 0.01, "Mg": 0.0, "Sc": 0.02}, "lowest_empty_state_shares": {"O": 0.41, "Si": 0.0, "Hf": 0.52, "Mg": 0.01, "Sc": 0.06}, "threshold_shift_V": -0.439, "largest_force_left_eV_per_angstrom": 0.105, "dopants": {"Mg": {"effective_coordination_number": 3.71, "oxygen_bond_angstrom": 2.028, "share_of_its_oxygens_on_Si": 0.58, "share_of_its_oxygens_on_Hf": 0.42}, "Sc": {"effective_coordination_number": 4.75, "oxygen_bond_angstrom": 2.072, "share_of_its_oxygens_on_Si": 0.21, "share_of_its_oxygens_on_Hf": 0.89}}, "Si_O_Si_bridges": 41, "oxygens_on_one_Si": 14, "O_O_bonds": 0}, "structure_from_the_learned_potentials": {"cell_angstrom": [10.5, 10.5, 28.0], "elements": "O O Si O Si O Si O O O O Si O Si O O Si O O O O O O Si O O O O Si O O O Si Si Si O O Si O O Si O Si O O Si Si O O Si O Si Si O Si Si O O O O O O O O O O O Si O O Si Si Hf O O Hf O Hf Hf O O O O O O Hf O Hf O O O O O Hf Hf O Hf Hf O O Hf Hf O O Hf Hf Hf O O Hf O Hf O O O O O O Hf Hf O O O Hf O Hf O O O O O O O O O O O O Hf O O O Hf Hf O O Mg Sc O O O O Mg O Sc O Mg O Sc Mg O Sc", "tags": "111000110001001010101111110011110111101001001100010100001011100110110101222222112212222211212222122111211211212111222212121211211121111121121121111111111111111111", "positions_angstrom": [[6.576, 2.768, 10.126], [4.14, 6.797, 12.426], [1.041, 7.302, 11.131], [10.055, 2.446, 8.796], [4.059, 4.326, 5.846], [10.076, 6.903, 7.638], [3.49, 8.208, 12.654], [7.895, 1.516, 11.994], [9.13, 8.247, 5.759], [6.52, 6.773, 7.601], [8.006, 0.011, 5.691], [5.04, 9.62, 10.4], [5.602, 4.932, 5.78], [1.937, 6.441, 5.538], [1.348, 7.441, 9.556], [5.473, 0.71, 6.428], [6.577, 6.886, 15.875], [7.048, 4.171, 7.833], [7.46, 7.029, 12.127], [9.766, 10.467, 7.544], [9.135, 0.351, 10.007], [5.49, 8.19, 9.703], [3.756, 10.326, 9.716], [3.138, 1.241, 9.302], [4.865, 4.845, 9.493], [9.986, 7.638, 11.402], [3.003, 5.303, 5.0], [2.064, 6.485, 7.163], [8.972, 0.371, 11.6], [8.575, 4.295, 15.997], [1.915, 4.025, 9.241], [6.388, 0.568, 17.571], [3.913, 1.186, 6.272], [8.41, 7.964, 11.273], [6.467, 4.22, 9.405], [6.286, 0.152, 10.354], [2.018, 8.308, 11.907], [9.46, 9.825, 6.054], [7.24, 5.301, 10.265], [7.665, 1.368, 7.886], [1.809, 9.397, 5.796], [8.058, 8.008, 9.676], [6.841, 5.403, 6.778], [6.835, 9.361, 7.804], [8.359, 9.419, 12.132], [0.813, 2.893, 9.752], [6.793, 7.977, 8.66], [0.389, 10.054, 5.27], [3.007, 0.001, 5.563], [0.429, 0.61, 13.9], [3.948, 2.685, 5.554], [3.539, 4.03, 8.892], [1.074, 7.456, 7.999], [0.328, 6.162, 5.233], [9.141, 1.09, 8.56], [9.542, 6.713, 6.111], [0.099, 9.766, 14.744], [3.537, 4.511, 7.327], [3.995, 2.593, 9.554], [5.284, 1.502, 12.294], [1.246, 5.787, 11.61], [3.166, 1.264, 7.718], [1.465, 8.93, 7.358], [0.092, 3.494, 11.071], [4.528, 9.368, 11.92], [2.218, 7.992, 5.034], [10.366, 0.531, 12.37], [6.429, 1.568, 11.21], [8.254, 5.712, 5.998], [1.676, 1.508, 9.954], [6.946, 0.243, 6.934], [0.527, 4.508, 12.291], [9.84, 8.858, 22.563], [2.836, 2.36, 20.994], [8.085, 4.764, 22.989], [8.088, 0.95, 21.474], [9.834, 2.363, 20.991], [4.587, 0.95, 21.477], [4.462, 5.108, 17.258], [9.894, 6.442, 17.17], [2.836, 7.608, 20.977], [1.088, 10.002, 22.995], [5.907, 8.203, 16.568], [8.091, 10.007, 22.995], [9.838, 5.081, 21.175], [6.338, 8.859, 22.567], [6.336, 10.335, 21.185], [1.089, 6.196, 21.457], [2.014, 0.93, 13.98], [6.702, 6.049, 17.373], [4.584, 10.006, 23.0], [3.785, 2.57, 13.948], [9.843, 7.609, 20.975], [2.838, 3.614, 22.575], [6.337, 3.617, 22.57], [8.086, 2.321, 22.946], [2.772, 2.197, 18.624], [9.836, 3.615, 22.573], [9.839, 10.335, 21.179], [3.594, 4.182, 15.748], [5.26, 3.915, 14.239], [8.479, 5.002, 17.902], [4.589, 2.319, 22.951], [9.251, 1.674, 17.108], [6.341, 7.59, 18.85], [1.088, 0.949, 21.473], [9.755, 2.309, 18.918], [1.059, 1.397, 19.323], [1.088, 7.56, 22.933], [8.336, 10.36, 17.398], [1.088, 4.758, 22.991], [1.254, 5.422, 17.576], [5.304, 3.473, 17.938], [4.614, 6.313, 19.201], [6.338, 5.082, 21.169], [8.091, 7.566, 22.928], [6.333, 2.361, 20.99], [2.84, 5.079, 21.177], [3.067, 7.866, 18.796], [8.088, 6.199, 21.455], [10.212, 9.491, 17.716], [4.589, 4.763, 22.991], [8.174, 6.377, 19.388], [2.837, 8.857, 22.565], [2.701, 4.158, 18.313], [2.077, 2.96, 14.966], [1.083, 2.316, 22.948], [2.934, 6.576, 17.229], [10.366, 4.157, 18.452], [6.655, 2.813, 14.893], [6.34, 7.612, 20.976], [2.122, 1.716, 16.78], [7.912, 3.429, 18.912], [10.351, 1.989, 14.571], [8.192, 0.971, 19.373], [9.646, 4.977, 13.078], [4.591, 7.565, 22.928], [4.844, 8.882, 18.935], [6.308, 2.069, 18.86], [2.838, 10.333, 21.181], [6.108, 4.606, 12.642], [4.443, 1.264, 19.307], [4.588, 6.198, 21.456], [4.039, 0.506, 13.631], [0.902, 4.715, 15.73], [4.796, 0.385, 15.346], [8.683, 9.044, 14.359], [9.668, 5.568, 15.108], [7.985, 7.194, 15.107], [2.763, 9.385, 17.528], [7.913, 8.748, 18.554], [5.502, 5.798, 15.322], [7.916, 5.073, 12.106], [1.556, 3.819, 13.257], [9.78, 7.859, 18.799], [3.386, 9.025, 14.021], [5.644, 6.154, 11.471], [1.159, 6.837, 19.19], [8.421, 2.127, 15.282], [1.217, 10.191, 16.595], [8.065, 0.023, 15.425], [4.773, 9.899, 16.977]]}, "structure_after_r2SCAN": {"cell_angstrom": [10.5, 10.5, 28.0], "elements": "O O Si O Si O Si O O O O Si O Si O O Si O O O O O O Si O O O O Si O O O Si Si Si O O Si O O Si O Si O O Si Si O O Si O Si Si O Si Si O O O O O O O O O O O Si O O Si Si Hf O O Hf O Hf Hf O O O O O O Hf O Hf O O O O O Hf Hf O Hf Hf O O Hf Hf O O Hf Hf Hf O O Hf O Hf O O O O O O Hf Hf O O O Hf O Hf O O O O O O O O O O O O Hf O O O Hf Hf O O Mg Sc O O O O Mg O Sc O Mg O Sc Mg O Sc", "tags": "111000110001001010101111110011110111101001001100010100001011100110110101222222112212222211212222122111211211212111222212121211211121111121121121111111111111111111", "positions_angstrom": [[6.602, 2.764, 10.106], [4.174, 6.792, 12.454], [1.058, 7.303, 11.121], [10.055, 2.446, 8.796], [4.059, 4.326, 5.846], [10.076, 6.903, 7.638], [3.508, 8.198, 12.665], [7.898, 1.51, 11.979], [9.13, 8.247, 5.759], [6.52, 6.773, 7.601], [8.006, 0.011, 5.691], [5.051, 9.618, 10.397], [5.602, 4.932, 5.78], [1.937, 6.441, 5.538], [1.37, 7.448, 9.549], [5.473, 0.71, 6.428], [6.638, 6.879, 15.839], [7.048, 4.171, 7.833], [7.491, 7.022, 12.121], [9.766, 10.467, 7.544], [9.144, 0.339, 9.995], [5.489, 8.19, 9.696], [3.763, 10.323, 9.724], [3.141, 1.233, 9.302], [4.871, 4.832, 9.485], [10.005, 7.65, 11.39], [3.003, 5.303, 5.0], [2.064, 6.485, 7.163], [8.98, 0.372, 11.586], [8.655, 4.28, 15.964], [1.923, 4.011, 9.226], [6.461, 0.584, 17.527], [3.913, 1.186, 6.272], [8.428, 7.967, 11.262], [6.471, 4.221, 9.4], [6.299, 0.144, 10.339], [2.039, 8.29, 11.912], [9.46, 9.825, 6.054], [7.25, 5.307, 10.248], [7.665, 1.368, 7.886], [1.809, 9.397, 5.796], [8.063, 8.009, 9.67], [6.841, 5.403, 6.778], [6.835, 9.361, 7.804], [8.369, 9.421, 12.111], [0.82, 2.884, 9.741], [6.793, 7.977, 8.66], [0.389, 10.054, 5.27], [3.007, 0.001, 5.563], [0.468, 0.614, 13.861], [3.948, 2.685, 5.554], [3.547, 4.017, 8.888], [1.074, 7.456, 7.999], [0.328, 6.162, 5.233], [9.141, 1.09, 8.56], [9.542, 6.713, 6.111], [0.153, 9.764, 14.694], [3.537, 4.511, 7.327], [4.005, 2.581, 9.55], [5.27, 1.502, 12.238], [1.256, 5.782, 11.577], [3.166, 1.264, 7.718], [1.465, 8.93, 7.358], [0.105, 3.48, 11.063], [4.55, 9.353, 11.921], [2.218, 7.992, 5.034], [10.379, 0.541, 12.339], [6.44, 1.564, 11.184], [8.254, 5.712, 5.998], [1.678, 1.498, 9.946], [6.946, 0.243, 6.934], [0.564, 4.495, 12.268], [9.913, 8.887, 22.517], [2.909, 2.39, 20.948], [8.158, 4.794, 22.944], [8.162, 0.979, 21.428], [9.907, 2.392, 20.945], [4.66, 0.979, 21.432], [4.513, 5.113, 17.212], [9.958, 6.449, 17.116], [2.909, 7.637, 20.932], [1.161, 10.031, 22.949], [5.971, 8.197, 16.526], [8.164, 10.036, 22.95], [9.911, 5.11, 21.129], [6.412, 8.888, 22.521], [6.41, 10.364, 21.139], [1.162, 6.225, 21.412], [2.051, 0.931, 13.927], [6.775, 6.044, 17.325], [4.658, 10.035, 22.954], [3.837, 2.54, 13.967], [9.916, 7.638, 20.929], [2.911, 3.643, 22.53], [6.41, 3.646, 22.525], [8.159, 2.35, 22.901], [2.855, 2.211, 18.579], [9.909, 3.644, 22.527], [9.912, 10.364, 21.133], [3.634, 4.204, 15.708], [5.304, 3.909, 14.21], [8.546, 5.006, 17.856], [4.662, 2.348, 22.905], [9.342, 1.67, 17.07], [6.412, 7.593, 18.802], [1.161, 0.978, 21.427], [9.829, 2.327, 18.873], [1.14, 1.422, 19.277], [1.161, 7.589, 22.887], [8.406, 10.367, 17.365], [1.161, 4.788, 22.945], [1.314, 5.428, 17.539], [5.339, 3.468, 17.897], [4.683, 6.324, 19.154], [6.411, 5.111, 21.124], [8.164, 7.595, 22.883], [6.406, 2.39, 20.945], [2.913, 5.108, 21.131], [3.135, 7.873, 18.748], [8.162, 6.228, 21.41], [10.277, 9.481, 17.66], [4.662, 4.792, 22.946], [8.246, 6.384, 19.34], [2.91, 8.886, 22.52], [2.755, 4.17, 18.282], [2.124, 2.966, 14.935], [1.156, 2.345, 22.902], [2.994, 6.585, 17.183], [10.425, 4.175, 18.415], [6.699, 2.818, 14.874], [6.413, 7.641, 20.931], [2.206, 1.712, 16.742], [7.976, 3.433, 18.855], [10.395, 1.99, 14.537], [8.268, 0.982, 19.327], [9.686, 4.964, 13.056], [4.664, 7.594, 22.883], [4.914, 8.88, 18.885], [6.37, 2.081, 18.811], [2.911, 10.362, 21.136], [6.142, 4.588, 12.606], [4.512, 1.263, 19.267], [4.661, 6.227, 21.41], [4.069, 0.489, 13.603], [0.957, 4.708, 15.703], [4.877, 0.372, 15.294], [8.745, 9.04, 14.336], [9.732, 5.566, 15.076], [8.051, 7.186, 15.083], [2.827, 9.396, 17.496], [7.975, 8.762, 18.524], [5.568, 5.792, 15.28], [7.951, 5.063, 12.08], [1.619, 3.813, 13.212], [9.842, 7.859, 18.75], [3.39, 9.02, 14.026], [5.668, 6.158, 11.475], [1.226, 6.842, 19.154], [8.475, 2.136, 15.259], [1.284, 10.195, 16.552], [8.135, 0.03, 15.396], [4.84, 9.911, 16.943]]}, "run_times": ["melt and quench of 2 cells with the learned potential PET-MAD, 64 runs (162 atoms): 2,001 to 4,975 s each on 4 vCPUs (AMD EPYC, Intel Xeon).", "r²SCAN relaxation, 128 runs (162 atoms): 108 to 693 s each on 16 vCPUs (AMD EPYC, Intel Xeon).", "HSE06 single point, 4 runs (162 atoms): 415 to 692 s each on 16 vCPUs (AMD EPYC)."]}